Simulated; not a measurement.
{"formula": "Sr3Bi2", "space_group": "R-3", "property": "lattice thermal conductivity", "of": {"temperature_K": 300}, "method": {"name": "the phonons' Boltzmann equation with three-phonon, four-phonon and isotope scattering but none by electrons, and wave-like tunnelling between branches, on forces from r²SCAN+rVV10", "program": "The DFT code, phono3py 4.13 and FourPhonon 1.3, with our own scripts for the force constants", "known_error": "In our test of r²SCAN near 300 K on 44 crystals that are bonded in three dimensions, it lay typically 13% above single crystals' measured values and 50% above polycrystals', and one in ten was off by a factor of 2. None of those was a metal or a magnet, or held hydrogen."}, "notes": ["The conductivity is a mean over directions, for the perfect lattice as it is at 0 K, whether or not that survives to this temperature.", "The force constants were fitted to the forces in 92 randomly displaced supercells, without the long-range forces of Born charges, which need a gap.", "The strongest bonds set the cubic forces' share, which says little of a loosely held atom.", "The carriers' medians are weighted by the heat that each mode carries, and that of the free path needn't be the product of the other two. These medians follow whichever modes still carry the heat, so more scattering can raise them.", "Branches are counted from the lowest at each wavevector.", "The phonons' mesh has 441 wavevectors, and a listed mode's share of the heat is that of all its equivalent wavevectors together. The modes nearest Γ also stand for the longer waves that the mesh misses, so their shares, and those of the lowest frequencies, depend on the mesh.", "Tunnelling between branches is in the conductivity, and is left out of the shares of the heat and of the medians.", "An element's sites are numbered in the order in which the structure lists them.", "The heat capacity and the diffusivity too are the vibrations' alone.", "The supercells' electrons are smeared by 0.2 eV, which weakens any anomaly that comes from the Fermi surface.", "Wavevectors q are in the reciprocal axes of the conventional cell.", "The vibrations are calculated without spin–orbit coupling, which can shift them with such heavy atoms.", "The remaining notes are on the crystal's structure and ground state.", "The ground state's two gaps alone don't show whether spin–orbit coupling has inverted the bands."], "caution": "The crystal's structure or ground state is in some doubt; see the notes after the results.", "values": {"conductivity_W_per_m_K": 0.96, "conductivity_by_axis_W_per_m_K": {"a": 0.96, "b": 0.96, "c": 0.95}, "isotopically_pure_conductivity_W_per_m_K": 0.96, "conductivity_in_100_nm_grains_W_per_m_K": 0.7, "conductivity_by_axis_within_one_100_nm_grain_W_per_m_K": {"a": 0.72, "b": 0.72, "c": 0.68}, "frequency_below_which_heat_is_carried_in_100_nm_grains_cm-1": {"50%": 32, "90%": 82}, "percent_of_heat_by_the_lowest_three_branches_in_100_nm_grains": 66, "lattice_thermal_diffusivity_mm2_per_s": 0.93, "isochoric_heat_capacity_MJ_per_m3_K": 1.03, "heat_carriers": {"median_free_path_nm": 25, "median_speed_km_per_s": 1.6, "median_lifetime_ps": 14, "percent_of_heat_capacity_that_carries_half_the_heat": 0.75}, "frequency_below_which_heat_is_carried_cm-1": {"50%": 25, "90%": 68}, "percent_of_heat_by_frequency_cm-1": {"0 to 10": 16, "10 to 20": 20, "20 to 30": 23, "30 to 40": 15, "40 to 50": 7, "50 to 60": 6, "60 to 70": 4, "70 to 80": 2, "80 to 90": 1, "90 to 100": 2, "over 100": 4}, "percent_of_heat_by_branch": {"1": 21, "2": 28, "3": 27, "4": 1, "5": 2, "6": 2, "7 to 45": 20}, "modes_that_carry_the_most_heat": [{"branch": 2, "at": "q = (1/7, 0, 0)", "equivalent_wavevectors": 6, "frequency_cm-1": 10, "speed_km_per_s": 1.7, "lifetime_ps": 110, "percent_of_heat": 6.5}, {"branch": 3, "at": "q = (1/7, 0, 0)", "equivalent_wavevectors": 6, "frequency_cm-1": 18, "speed_km_per_s": 3.1, "lifetime_ps": 32, "percent_of_heat": 6.1}, {"branch": 3, "at": "q = (0, 1/7, 1/3)", "equivalent_wavevectors": 6, "frequency_cm-1": 23, "speed_km_per_s": 2.9, "lifetime_ps": 28, "percent_of_heat": 3.9}, {"branch": 3, "at": "q = (1/7, 0, 1/3)", "equivalent_wavevectors": 6, "frequency_cm-1": 23, "speed_km_per_s": 2.9, "lifetime_ps": 25, "percent_of_heat": 3.7}, {"branch": 1, "at": "q = (1/7, 0, 0)", "equivalent_wavevectors": 6, "frequency_cm-1": 10, "speed_km_per_s": 1.7, "lifetime_ps": 55, "percent_of_heat": 3.1}, {"branch": 1, "at": "q = (0, 0, 1/3)", "equivalent_wavevectors": 2, "frequency_cm-1": 9, "speed_km_per_s": 1.8, "lifetime_ps": 140, "percent_of_heat": 3.0}, {"branch": 2, "at": "q = (0, 0, 1/3)", "equivalent_wavevectors": 2, "frequency_cm-1": 9, "speed_km_per_s": 1.8, "lifetime_ps": 140, "percent_of_heat": 3.0}, {"branch": 2, "at": "q = (0, 1/7, 1/3)", "equivalent_wavevectors": 6, "frequency_cm-1": 14, "speed_km_per_s": 1.8, "lifetime_ps": 36, "percent_of_heat": 1.9}], "heat_capacity_weighted_anharmonic_linewidth_percent_of_frequency": 1.8, "cubic_forces_at_classical_thermal_displacements_percent_of_harmonic": 19, "four_phonon_percent_of_heat_carrying_phonons_scattering": 6, "tunnelling_percent_of_conductivity": 11}, "structure": {"cell": {"a": 9.886, "c": 21.114}, "sites": [["Sr", "3a", 0, 0, 0], ["Sr", "6c", 0, 0, 0.1802], ["Sr", "18f", 0.0061, 0.2854, 0.4106], ["Bi", "18f", 0.0122, 0.3769, 0.58]], "relaxed_in": "r²SCAN+rVV10", "starting_structure": "a guess, made by putting other elements into another crystal's structure, and relaxing or resizing it with learned potentials"}, "ground_state": {"method": "r²SCAN+rVV10", "program": "dft", "energy_above_hull_meV_per_atom": 0, "magnetic_order": "none"}, "notes_on_the_results": {"notes": ["In r²SCAN+rVV10 the crystal has no gap, or one of under 0.1 eV. Heat that electrons carry, which is most of a good metal's, is left out, and so is their scattering of phonons. In our test, InAs, InSb and black phosphorus, whose calculated gaps are under 0.1 eV, came within 13% of their measured conductivities. Cu, TiC and θ-TaN came within 15% of the lattice's part in published calculations that have that scattering, but W was 4 times as high. Al was about 2 to 3.5 times as high as published even without it. TiN, HfN, TaC and NbC, which were checked for their high values, were 4 to 9 times as high as published lattice parts.", "The conductivity would be 6% higher without four-phonon scattering, and unchanged in the relaxation-time approximation.", "Our own correction for the longest sound waves, which phono3py's mesh samples poorly, gives 14% of the conductivity.", "The grains' walls are taken to scatter every phonon. The conductivity in grains includes 0.10 W/(m K) of tunnelling, which was calculated again with the walls' scattering added to the modes' widths. The values by axis within one grain include tunnelling.", "Tunnelling isn't calculated again for the mean values without four-phonon scattering and with one isotope of each element, but is held at 0.10 W/(m K).", "By the fitted force constants, the lowest optical mode at Γ is 50 cm⁻¹, with 70% of its kinetic energy on Bi and 30% on Sr (24% on Sr3); and the lowest mode of the waves that double the cell, at q = (1/2, 0, 1/2), is 28 cm⁻¹, moving the atoms mostly along c, with 64% of its kinetic energy on Bi and 36% on Sr (21% on Sr3 and 10% on Sr2). Under 40 cm⁻¹ the fit can be off by tens of cm⁻¹, and can hide a weak instability. A mode can be low because its atoms are heavy, so these shares needn't show which atom is held most loosely.", "A separate calculation of its harmonic spectrum, by frozen waves, found no imaginary mode at its own wavevectors.", "The remaining notes are on the crystal's structure and ground state.", "The ground state's bands, in r²SCAN+rVV10, touch or overlap only slightly, and that functional can close a real gap."]}, "run_times": {"this_property": ["Drawing of randomly displaced supercells: 1 s on 4 vCPUs (Intel Xeon).", "r²SCAN+rVV10 single point, 96 runs: from 22 s (45 atoms, 9 k-points) to 3.9 min (75 atoms, 24 k-points) on 16 vCPUs (AMD EPYC), summing to 1.7 h.", "phono3py and FourPhonon, phonon Boltzmann transport with three-phonon scattering and randomly sampled four-phonon processes, after a fit of force constants to given forces (15 atoms, 441 three-phonon q-points): 5.2 min on 16 vCPUs (AMD EPYC).", "Together these used 29 vCPU-hours."]}}